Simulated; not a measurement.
{"formula": "FrLiPo", "space_group": "P4/nmm", "property": "refractive index and optical absorption", "method": {"name": "r²SCAN+rVV10 by independent particles, moved to HSE06's gap, without excitons, local fields, phonons or spin–orbit coupling", "program": "dft", "known_error": "In our test on PbTe, whose gap spin–orbit coupling nearly closes, this method falsely made it a solar cell of 28% efficiency."}, "notes": ["If p, d or f levels of Po form a band edge, spin–orbit coupling mixes them, which can shrink the spread between polarisations.", "The onsets share the error of HSE06's gap. We have no test against measurement on compounds of Po or At, and in our tests on 56 of Tl, Pb or Bi, HSE06 without spin–orbit coupling missed the measured gap by 0.5 eV on average, and was usually too wide.", "The remaining notes are on the crystal's structure and ground state.", "Nearly all the compounds of Fr and Po from which the hull is built are copies of like elements' compounds, so a missing competing phase is likelier than usual.", "Without spin–orbit coupling, the gap in r²SCAN+rVV10 of a compound of Pb, Bi or Po can be far wider than the real one, as it is in PbTe and Bi₂Te₃.", "With spin–orbit coupling a gap in r²SCAN+rVV10 is usually too narrow, so it needn't be nearer the real one than the gap without."], "caution": "Some of these results are doubtful; see the notes after them.", "values": {"refractive_index_at_long_wavelengths": 2.33, "electronic_permittivity": 5.44, "refractive_index_at_589_nm": 2.65, "refractive_index_at_589_nm_by_polarisation": {"across c": 2.68, "along c": 2.6}, "birefringence_at_long_wavelengths": 0.031, "birefringence_at_589_nm": 0.076, "abbe_number": null, "onset_of_direct_absorption_at_1_per_μm_eV": 2.02, "onset_above_band_gap_eV": 0.15, "onset_of_direct_absorption_at_10_per_μm_eV": 2.95, "direct_absorption_at_589_nm_per_μm": 1.6, "efficiency_of_an_ideal_solar_cell_0.5_μm_thick_by_direct_absorption_percent": 19.8}, "structure": {"origin_choice": 2, "cell": {"a": 5.168, "c": 8.56}, "sites": [["Fr", "2c", 0.25, 0.25, 0.3452], ["Li", "2a", 0.75, 0.25, 0], ["Po", "2c", 0.25, 0.25, 0.827]], "relaxed_in": "r²SCAN+rVV10", "starting_structure": "a guess, made by putting other elements into another crystal's structure, with its cell estimated from like compounds, by learned potentials and a fit to DFT's volumes"}, "ground_state": {"method": "r²SCAN+rVV10", "program": "dft", "energy_above_hull_meV_per_atom": 0, "magnetic_order": "none"}, "notes_on_the_results": {"notes": ["Spin–orbit coupling takes much of HSE06's gap, so this spectrum, which lacks it, may be far from the real one.", "Every transition is moved up by 0.19 eV, which makes the least direct gap 1.97 eV, as in HSE06. The band gap in HSE06 is 1.87 eV, and without phonons nothing is absorbed between the two.", "The transition across r²SCAN+rVV10's least direct gap, at Γ, is allowed: its Kane energy 2|p|²/m is 5.68 eV, as a mean over polarisations (8.5 across c and 0.00 along c). That is summed over the 2 transitions within about 0.03 eV of the lowest.", "Some polarisation reaches 1 per μm at 2.00 eV, and at 2.26 eV all of them do, a spread of 0.26 eV. By axis, it is first reached at 2.00 eV across c and 2.26 eV along c.", "Up to 9 eV, the mean ε₂, smoothed by 0.1 eV, has a peak of 10 at 5.0 eV.", "Light of 589 nm lies above the direct gap, so the index there is the real part of a complex one, which we haven't tested and which can change fast with the wavelength. The mean index rises by 0.1858 from 656 to 486 nm, for an Abbe number of 8.9, which doesn't count, since the crystal absorbs at or near those wavelengths.", "Sunlight (AM1.5G) offers 17.7 mA/cm² above the band gap of 1.87 eV, of which a film 500 nm thick on a mirror, with no reflection at its front, absorbs 13.7 by direct transitions. With only the radiative loss of a perfect absorber with that gap, a film's efficiency would be 19.8%.", "Spin–orbit coupling, which is left out, narrows the least direct gap by 0.77 eV, and may move the onsets by as much. The absorption at 589 nm could then be much stronger. A solar cell's efficiency could be far from this one."]}, "run_times": {"this_property": ["HSE06 single point with band energies (6 atoms, 75 k-points, bands at 3 k-points): 21 s on 16 vCPUs (Intel Xeon).", "r²SCAN+rVV10 single point with independent-particle optics, 2 runs (6 atoms, 72 k-points): 26 s (1 k-point for the optics, 14 empty bands) and 1.9 min (39 empty bands, k·p interpolation between the k-points) on 4 vCPUs (Intel Xeon).", "Together these used 15 vCPU-minutes."]}}